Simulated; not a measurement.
{"formula": "Mg2Co3Ge", "space_group": "R-3m", "property": "magnetic ground state among collinear orders", "method": {"name": "r²SCAN", "program": "dft", "known_error": "On metals of V to Ni other than oxides and halides in our tests, it told rightly whether a magnet has a net moment or is an antiferromagnet in 82 of 96, made strong magnets' net moments 14% too large on average, and gave moments to 13 of 22 that have no magnetic order. Its competing phases and elements may have used any of our builds. Put on one zero, their energies agreed within 0.13 meV per atom in nine of ten, but about one magnetic run in fifty ended in another state."}, "notes": ["The moments are spins alone, and a site's is that within a sphere whose radius is about 0.4 of its atom's shortest bond.", "r²SCAN puts the magnetic metals Cr, Fe and Co too low in energy beside many of their compounds, so one that has been made can seem unstable, most of all where that element is among its competing phases.", "Plain r²SCAN's moments in the antiferromagnetic metals that we tested were about right where the measured ones are large, but 1 to 2 μB too high where those are about 2 μB or less. Plain r²SCAN also gives moments, small or large, to many metals that have no magnetic order."], "caution": "Some of these results are doubtful; see the notes after them.", "values": {"magnetic_order": "antiferromagnetic", "kind_of_order_is_decided_in_this_method": false, "net_moment_μB_per_formula_unit": 0.0, "site_moments_μB": {"Co": [1.64, -1.64]}, "list_of_orders": [{"order": "parallel spins", "energy_meV_per_magnetic_atom": 0}, {"order": "the ground state's order (spins opposed in none of the Co–Co pairs at 2.46 Å, all at 4.22 Å and none at 4.26 Å)", "energy_meV_per_magnetic_atom": 2.4}, {"order": "spins opposed in 1/3 of the Co–Co pairs at 2.46 Å, 2/3 at 4.22 Å and 2/3 at 4.26 Å", "energy_meV_per_magnetic_atom": 100}, {"order": "spins opposed in 1/3 of the Co–Co pairs at 2.46 Å, 1/3 at 4.22 Å and 2/3 at 4.26 Å", "energy_meV_per_magnetic_atom": 120}]}, "structure": {"cell": {"a": 4.915, "c": 11.879}, "sites": [["Mg", "6c", 0, 0, 0.3788], ["Co", "9d", 0.5, 0, 0.5], ["Ge", "3a", 0, 0, 0]], "relaxed_in": "r²SCAN", "starting_structure": "a calculated one from the Alexandria database"}, "ground_state": {"method": "r²SCAN", "program": "dft", "energy_above_hull_meV_per_atom": 53}, "notes_on_the_results": {"notes": ["By their coarse meshes of k-points, the list's energies can be several meV off.", "The magnetic order is undecided, since the lowest states are too close to rank with confidence. One of them has a net moment of 4.4 μB per formula unit, and the values are for another. Spins are parallel out to 2.46 Å, and opposed in all of the Co–Co pairs at 4.21 Å and in none at 4.26 Å. The spins form alternating (001) layers, 4.0 Å apart.", "This is the lowest state found from nine collinear starts. The list's distances and energies, per Co, are from rougher runs with fewer k-points, on the structure relaxed from parallel spins. With the two compared states relaxed and with the full k-points, this state lies 0.9 meV per Co below parallel spins. The list leaves out further states, from +161 up."]}}